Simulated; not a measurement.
{"formula": "BaCuF5", "space_group": "Immm", "property": "Bader charges", "method": {"name": "r²SCAN, with Bader's analysis of the density", "program": "our DFT code", "known_error": "In our tests on over 100 crystals, our DFT code's and VASP's mean charges of an element differed by 0.01 e in the median, and by about 0.3 e at most, in perchlorates, where our DFT code's match a calculation with all the electrons."}, "notes": ["Sites are numbered by element in the order of the structure's list, and are given only where an element's atoms differ by 0.05 e or more.", "A Bader charge is not an oxidation state: in a salt it's usually smaller, and in an alloy it also counts how the atoms share the space.", "Our own script averages the atoms' charges, and gives any maximum of the density on a bond between two like atoms of a non-metal or metalloid to those atoms."], "caution": "The crystal's structure or ground state is in some doubt; see the notes after the results.", "values": {"mean_charges_e": {"Ba": 1.77, "Cu": 1.59, "F": -0.67}, "charges_of_unlike_sites_e": {"F1": -0.82, "F2": -0.63}, "mean_basin_volumes_Å3": {"Ba": 22.9, "Cu": 7.6, "F": 13.1}}, "structure": {"cell": {"a": 4.66, "b": 5.325, "c": 7.737}, "sites": [["Ba", "2a", 0, 0, 0], ["Cu", "2c", 0.5, 0.5, 0], ["F", "2d", 0.5, 0, 0.5], ["F", "8l", 0, 0.2389, 0.3419]], "relaxed_in": "r²SCAN", "starting_structure": "a calculated one from the Alexandria database"}, "ground_state": {"method": "r²SCAN", "program": "our DFT code", "energy_above_hull_meV_per_atom": 73, "magnetic_order": "none"}, "notes_on_the_results": {"notes": ["The remaining notes are on the crystal's structure and ground state.", "Another structure of this formula, one built by analogy with a form of CuMgF₅, in space group P-1, lies 49 meV per atom below the crystal.", "In r²SCAN, a gap as narrow as this crystal's is often half the real one, or less."]}, "run_times": {"this_property": ["Our DFT code, r²SCAN single point with Bader charges (7 atoms, 384 k-points): 10 s on 4 vCPUs (AMD EPYC)."]}}